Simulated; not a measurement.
{"formula": "TlYbS2", "space_group": "R-3m", "property": "phonon spectrum", "method": {"name": "harmonic phonons by finite displacements in r²SCAN", "program": "The DFT code for the forces and phonopy 4.13 for the interpolation, with our own scripts for the force constants and sums", "known_error": "In our tests on crystals that r²SCAN makes magnetic metals, the highest optical frequency at Γ, without any longitudinal shift, was typically 4% from the measured one and at worst 19% (12 crystals), but it gave a stable ferromagnet (hcp Co) a large imaginary mode in two programs."}, "notes": ["The force constants are from frozen waves at 6 distinct wavevectors, on a superlattice that is at least 8 Å across.", "Its magnetic state has less symmetry than its space group, as has any distortion that comes with it, which can split modes, and where it makes two kinds of one named point, the softer is listed.", "The electrons are smeared by 0.15 eV, which weakens any anomaly that comes from the Fermi surface.", "The sums over the modes are given whether or not the crystal survives to each temperature, and leave out anharmonicity, thermal expansion, the electrons' part and the spins' part.", "The k-points can move a metal's low modes far: in our tests a denser mesh raised one by half in one metal, and made a large imaginary one real in another.", "The spectrum is that of this magnetic state, and weak moments that the real metal lacks could hide an instability.", "An instability that the Fermi surface causes between the calculated wavevectors could be missed, as could a weak one to a uniform strain.", "The Debye temperature is that of a Debye spectrum with the same mean frequency, and can lie far from the usual one, which rests on the sound waves.", "Wavevectors q are in the reciprocal axes of the conventional cell.", "The vibrations are calculated without spin–orbit coupling, which can shift them with such heavy atoms.", "The remaining notes are on the crystal's structure and ground state.", "r²SCAN binds trivalent Yb too weakly, by about 0.6 eV for each Yb atom beyond its usual error, and divalent YbCl₂ by 0.4, in our tests against measurement. It also puts Yb's filled 4f levels too high, which narrows the gap of a compound of divalent Yb or closes it.", "Beside the open 4f shell of trivalent Ce, Eu or Yb, the gap in r²SCAN usually opens at the 4f levels, and was 4 to 8 times too narrow in our tests on five oxides.", "r²SCAN can choose the wrong magnetic order, or give one to a crystal that really has none."], "caution": "Some of these results are doubtful; see the notes after them.", "values": {"has_imaginary_modes": false, "highest_frequency_cm-1": 252, "optical_frequencies_at_gamma_cm-1": [43, 44, 75, 188, 190, 198, 203, 205, 247], "frequencies_at_zone_boundary_cm-1": {"q = (0, 0, 3/2)": [31, 31, 39, 39, 63, 64, 193, 194, 196, 197, 218, 226], "q = (0, 1/2, 1)": [34, 38, 48, 77, 78, 125, 196, 202, 205, 207, 220, 252], "q = (1/2, 0, 1/2)": [36, 38, 59, 76, 79, 121, 177, 196, 209, 211, 234, 244]}, "dispersion_cm-1": {"(ζ, 0, 0)": {"ζ = 0": [0, 0, 0, 43, 44, 75, 188, 190, 198, 203, 205, 247], "ζ = 3/8*": [32, 37, 55, 75, 77, 115, 183, 196, 207, 210, 229, 240], "ζ = 3/4*": [28, 32, 46, 60, 74, 95, 187, 193, 196, 206, 231, 238], "ζ = 9/8*": [32, 32, 48, 52, 63, 73, 192, 195, 199, 208, 214, 226], "ζ = 3/2": [34, 38, 48, 77, 78, 125, 196, 202, 205, 207, 220, 252]}, "(ζ, ζ, 0)": {"ζ = 0": [0, 0, 0, 43, 44, 75, 188, 190, 198, 203, 205, 247], "ζ = 1/6*": [36, 38, 47, 75, 77, 101, 185, 201, 204, 212, 224, 230], "ζ = 1/4*": [33, 44, 50, 72, 96, 114, 179, 201, 207, 212, 234, 241], "ζ = 1/3*": [28, 49, 50, 76, 111, 111, 179, 195, 215, 220, 235, 237], "ζ = 1/2": [34, 38, 48, 77, 78, 125, 196, 202, 205, 207, 220, 252]}, "(0, 0, ζ)": {"ζ = 0": [0, 0, 0, 43, 44, 75, 188, 190, 198, 203, 205, 247], "ζ = 3/8*": [11, 11, 19, 43, 43, 75, 189, 190, 200, 202, 204, 246], "ζ = 3/4*": [20, 20, 36, 42, 42, 75, 190, 191, 200, 202, 204, 240], "ζ = 9/8*": [27, 28, 40, 41, 52, 72, 192, 193, 198, 199, 212, 233], "ζ = 3/2": [31, 31, 39, 39, 63, 64, 193, 194, 196, 197, 218, 226]}}, "density_of_states": {"bin_width_cm-1": 20, "percent_of_modes": [1, 13, 13, 12, 5, 6, 1, 0, 2, 15, 17, 12, 4]}, "mean_frequency_cm-1": 136, "mean_frequency_by_element_cm-1": {"Tl": 43, "Yb": 99, "S": 202}, "debye_temperature_of_the_mean_frequency_K": 262, "widest_gap_cm-1": 39, "branch_groups": [{"branches": 6, "range_cm-1": [0, 125], "kinetic_energy_percent": {"Tl": 50, "Yb": 43}}, {"branches": 6, "range_cm-1": [164, 252], "kinetic_energy_percent": {"S": 93}}], "zero_point_energy_meV_per_atom": 25.4, "vibrational_free_energy_meV_per_atom": {"50 K": 24, "100 K": 17, "200 K": -10, "298 K": -48, "600 K": -208, "1000 K": -479}, "vibrational_entropy_J_per_K_mol_atoms": {"50 K": 8.4, "100 K": 18.2, "200 K": 32.3, "298 K": 41.6, "600 K": 58.6, "1000 K": 71.3}, "isochoric_heat_capacity_J_per_K_mol_atoms": {"50 K": 10.6, "100 K": 17.7, "200 K": 22.6, "298 K": 23.8, "600 K": 24.7, "1000 K": 24.8}, "isochoric_specific_heat_at_298_K_J_per_g_K": 0.216, "mean_on_site_force_constant_N_per_m": {"Tl": 25, "Yb": 123, "S": 80}, "rms_displacement_along_one_axis_at_298_K_Å": null, "rms_displacement_along_one_axis_at_0_K_Å": null, "rms_displacement_by_axis_at_298_K_Å": null}, "structure": {"cell": {"a": 4.004, "c": 21.864}, "sites": [["Tl", "3a", 0, 0, 0], ["Yb", "3b", 0, 0, 0.5], ["S", "6c", 0, 0, 0.2325]], "relaxed_in": "r²SCAN", "starting_structure": "a calculated one from the Materials Project"}, "ground_state": {"method": "r²SCAN", "program": "dft", "energy_above_hull_meV_per_atom": 8, "magnetic_order": "antiferromagnetic"}, "notes_on_the_results": {"notes": ["No mode is imaginary at the wavevectors that were calculated. Between them the interpolation dips to 7i cm⁻¹ in a few modes, which is probably its own error.", "The zone's boundary is listed only where a wave doubles the cell. The softest mode there has 100% of its kinetic energy on Tl, and moves the atoms mostly perpendicular to c. Tl moves furthest.", "The displacements are unsettled and may be far off, and the sums at 50 to 200 K are less sure than the rest, since they rest on the longest waves, which the interpolation makes too soft.", "It's calculated as a metal, without LO–TO splitting, so if the real crystal has a gap, the top of each band of modes may be too low.", "The forces are those of its calculated antiferromagnetic order at 0 K.", "The dispersion's lines are in the reciprocal axes of the conventional cell, and run from Γ up to the wave that doubles the primitive cell. A point with * is interpolated, which is least sure for the lowest branches, and can make a real mode imaginary. On a superlattice under 10 Å across, a low mode with * can be off by half or more, as one was in our test of HfVGe. The moments make some equivalent directions unlike. Each line is only one of those, and its indices don't say which. Here the interpolation may well make the lowest modes too soft."]}, "run_times": {"this_property": ["r²SCAN single point, 38 runs (spin-polarised): from 69 s (8 atoms, 756 k-points) to 32 min (16 atoms, 378 k-points) on 16 vCPUs, summing to 7.9 h.", "r²SCAN single point, 7 runs (spin-polarised): from 12 min (16 atoms, 378 k-points) to 4.1 h (64 atoms, 108 k-points) on 32 vCPUs, summing to 8.4 h.", "r²SCAN single point, with its SCF unconverged (16 atoms, 378 k-points, spin-polarised): 23 min on 16 vCPUs (AMD EPYC).", "r²SCAN single point, with its SCF unconverged, 4 runs (64 atoms, 108 k-points, spin-polarised): 2.2 to 4.7 h each on 32 vCPUs (AMD EPYC), summing to 12 h.", "phonopy, phonon spectrum and thermal properties from given force constants (4 atoms): 1 s on 4 vCPUs (AMD EPYC).", "r²SCAN single point, out of memory (64 atoms, 108 k-points, spin-polarised): 2 s on 32 vCPUs (AMD EPYC).", "phonopy, phonon density of states from given force constants (4 atoms): 2 s on 4 vCPUs (AMD EPYC).", "phonopy, phonon dispersion from given force constants (4 atoms): 2 s on 4 vCPUs (Intel Xeon).", "Together these used 788 vCPU-hours."]}}